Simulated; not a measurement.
{"formula": "Pd3Pt3Au2", "space_group": "C2/m", "property": "Mössbauer parameters", "of": {"nucleus": "197Au"}, "method": {"name": "r²SCAN", "program": "dft", "known_error": "Those of linear gold(I) were 11 to 38% too small, and those of square-planar gold(III) up to 1.9 mm/s off, most of all where the measured one is near zero. These runs use the DFT code's usual PAW data, as the ground state did."}, "notes": ["The hyperfine field rests on the calculated magnetic order, leaves out its orbital and dipolar parts, which can be as large, and isn't given as a value. It has hardly been tested at this nucleus, and may be several times off.", "Spin–orbit coupling is left out, which can move the gradients at and beside Pt and Au. In our tests it moved some heavy elements' by next to nothing, and Bi's in Bi₂Se₃ by over half.", "The gradients are those of the magnetic state, whose order, uneven filling of the orbitals or slight distortion can give a site a gradient or an asymmetry that the structure's symmetry forbids."], "caution": "The crystal's structure or ground state is in some doubt; see the notes after the results.", "structure": {"cell": {"a": 5.651, "b": 11.249, "c": 4.837, "beta": 125.35}, "sites": [["Pd", "2a", 0, 0, 0], ["Pd", "4h", 0, 0.1251, 0.5], ["Pt", "2b", 0, 0.5, 0], ["Pt", "4h", 0, 0.3814, 0.5], ["Au", "4g", 0, 0.2504, 0]], "relaxed_in": "r²SCAN", "starting_structure": "a calculated one from the Alexandria database"}, "values": {"sites": {"Au": {"isomer_shift_mm_per_s": null, "quadrupole_splitting_mm_per_s": -0.22, "Vzz_1e21_V_per_m2": -2.04, "asymmetry": 0.14, "Vzz_axis": "along b (along its bonds to Pd and Pt)", "contact_hyperfine_field_T": null}}}, "ground_state": {"method": "r²SCAN", "program": "dft", "energy_above_hull_meV_per_atom": 57, "magnetic_order": "ferromagnetic", "kind_of_order_is_decided_in_this_method": false}, "notes_on_the_results": {"notes": ["The parameters are for atoms at rest. Velocities are for the γ ray of 77.3 keV. The splitting has the sign of eQVzz, for the ground level's tabulated quadrupole moment Q of +547 mb (Stone, IAEA, INDC(NDS)-0833, 2021).", "At Au the isomer shift comes out as +0.18 mm/s.", "At Au the calculation gives a contact hyperfine field of −8.5 T, counted as positive along the crystal's net spin moment.", "By Löwdin's projections in the DFT code, Au's d orbitals hold 9.69 electrons, and dxy + dx²−y² − (dxz + dyz)/2 − dz² is +0.01, with z along the axis of Vzz. These counts move charge from anions to cations, so they compare only between sites with like neighbours, and to about 0.03 electron. A positive imbalance makes Vzz more positive, but uneven p orbitals, which aren't counted, often outweigh it.", "The isomer shift is against a source in Pt, from the density at the nucleus by a straight line that is fitted to the measured shifts of 12 sites. It misses those by nearly a fifth of their range, so the shift isn't given as a value.", "The remaining notes are on the crystal's structure and ground state.", "The magnetic order is undecided, since the lowest states are too close to rank with confidence. DFT often gives a metal weak moments that the real one lacks, so this one's may not be real.", "The moments vanish in a run with spin–orbit coupling, so the magnetic order that is given may exist only without it."]}, "run_times": {"this_property": ["r²SCAN single point with electric field gradients (8 atoms, 3,264 k-points, spin-polarised): 4.5 min on 16 vCPUs (Intel Xeon).", "r²SCAN single point with electric field gradients on a coarser k-mesh as a check (8 atoms, 1,536 k-points, spin-polarised): 1.8 min on 16 vCPUs (Intel Xeon).", "r²SCAN single point (8 atoms, 750 k-points, spin-polarised): 77 s on 16 vCPUs (AMD EPYC).", "Together these used 2.0 vCPU-hours."]}}